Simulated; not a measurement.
{"formula": "Y2Cu", "space_group": "C2/m", "property": "Bader charges", "method": {"name": "r²SCAN, with Bader's analysis of the density", "program": "our DFT code", "known_error": "In our tests on over 100 crystals, our DFT code's and VASP's mean charges of an element differed by 0.01 e in the median, and by about 0.3 e at most, in perchlorates, where our DFT code's match a calculation with all the electrons."}, "notes": ["Sites are numbered by element in the order of the structure's list, and are given only where an element's atoms differ by 0.05 e or more.", "A Bader charge is not an oxidation state: in a salt it's usually smaller, and in an alloy it also counts how the atoms share the space.", "Our own script averages the atoms' charges, and gives any maximum of the density on a bond between two like atoms of a non-metal or metalloid to those atoms.", "Electrons between the atoms, as in an electride, count as an atom's unless the density has a maximum there.", "The remaining notes are on the crystal's structure and ground state.", "r²SCAN can give a metal moments that are too large, or that the real one lacks, and can choose the wrong order."], "caution": "The crystal's structure or ground state is in some doubt; see the notes after the results.", "structure": {"cell": {"a": 12.645, "b": 3.667, "c": 8.202, "beta": 126.05}, "sites": [["Y", "4i", 0.0912, 0, 0.3853], ["Y", "4i", 0.3387, 0, 0.93], ["Cu", "4i", 0.3811, 0, 0.3243]], "relaxed_in": "r²SCAN", "starting_structure": "a calculated one from the Alexandria database"}, "values": {"mean_charges_e": {"Y": 0.94, "Cu": -1.88}, "charges_of_unlike_sites_e": {"Y1": 1.13, "Y2": 0.75}, "mean_basin_volumes_Å3": {"Y": 23.9, "Cu": 29.0}}, "ground_state": {"method": "r²SCAN", "program": "our DFT code", "energy_above_hull_meV_per_atom": 21, "magnetic_order": "ferromagnetic", "kind_of_order_is_decided_in_this_method": false}, "notes_on_the_results": {"notes": ["The remaining notes are on the crystal's structure and ground state.", "Another structure of this formula, one built by analogy with a form of Y₂Au, in space group Pnma, lies 18 meV per atom below the crystal.", "The magnetic order is undecided, since a rougher run with opposed spins, which are slight within the atomic spheres, ended near or below parallel spins and wasn't followed up."]}, "run_times": {"this_property": ["Our DFT code, r²SCAN single point with Bader charges (6 atoms, 648 k-points, spin-polarised): 58 s on 16 vCPUs (Intel Xeon)."]}}